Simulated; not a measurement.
{"subject": "Diffusion of one Cu adatom on Ta(110) with Mo in a quarter of its top layer", "series": ["Adatoms on Ta(110) with Mo in a quarter of its top layer, in which the adatom changes", "Cu adatoms on Ta(110), with a solute in a quarter of its top layer, in which the solute changes"], "substrate": "The cell has Mo₄Ta₆₀ and one adatom, in 11.41 × 11.41 Å at 109°, and is 22.5 Å high. It was cut from the bcc crystal (a = 3.294 Å in r²SCAN+rVV10), with close-packed rows along x, and its lowest 32 atoms are held. The added element's arrangement is a chosen model, p(2×2), and wasn't compared with others, such as mixed, clustered or misfitted ones. The clean slab was relaxed in each semilocal method, also from one random shake, which found nothing lower by over 0.02 eV. No other reconstruction was tried, whatever the real face does.", "method": {"r²SCAN+rVV10": "Plane-wave PAW in the DFT code, with a cutoff of 450 eV (the middle of a smooth one), 3 × 3 k-points centred on Γ, Gaussian smearing of 0.15 eV extrapolated to zero, and a dipole correction. Sites and saddles were run without spin, unless a test of each found a lower magnetic state. Each site and saddle is converged to 0.03 eV/Å on DFT's own forces, and each saddle's DFT curvature along its path is negative or nearly zero, unless a doubt says otherwise. Forces had an SCF tolerance of 1e-6 eV an atom, which is looser than the default. Each energy had the default, and the program's search for lower electronic states.", "PBEsol": "Converged in the same way at its own lattice constant (-0.4%), with a cutoff of 420 eV. Its points began at r²SCAN+rVV10's, and it had no search of its own for other sites or paths.", "RPBE": "Converged in the same way at its own lattice constant (+1.4%), with a cutoff of 420 eV. Its points began at r²SCAN+rVV10's, and it had no search of its own for other sites or paths.", "search": "The learned potential PET-MAD-S v1.6.0 and then PET-OMAD-S v1.0.0, corrected to this case's 20 r²SCAN+rVV10 points, proposed the structures. From 13 unlike places it found 2 sites and traced 5 paths between sites, and 5 exchanges with one surface atom, of which DFT followed the lowest if it came within about 0.6 eV of the hops. Every energy here is DFT's, but which sites a saddle joins, and the stability of each point in other directions, rest on that corrected potential. An exchange that DFT didn't follow can still end far below the adatom's lowest site.", "left_out": "The energies have no zero-point or thermal part, and no spin–orbit coupling. The cell is neutral, and the surface has no defects but those named."}, "known_errors": ["No measurement on a strained, capped, alloyed or partly covered metal was compared. Against 87 measured barriers on flat faces, mostly of metals, r²SCAN+rVV10's median error is 26% (0.08 eV), more often too high than too low, which misses our mark of 20%. Between cases that share an adatom or a substrate and differ by over 0.1 eV, it has the right order in 169 of 186 pairs, with a mean error of 47% of the mean difference. The measurements have errors too, and those of different laboratories sometimes differ severalfold. On the 67 that all three have, the median errors are 25% in r²SCAN+rVV10, 26% in PBEsol and 19% in RPBE.", "Against 26 measured adsorption energies of metal atoms, nearly all on metals, r²SCAN+rVV10's median error is 26% (0.53 eV; always guessing the measured median gives 15%), and it binds too strongly in 21. That misses our mark of 10%.", "A harder search from other starts, begun on another potential, was made for 24 random cases of this sort. It changed none of 31 barriers by over 0.03 eV, and 2 more had a value in only one of the searches. Rearranged structures are only met by chance, and it met one over 0.1 eV below the usual search's lowest in 1 of those cases. In one its lowest site was 1.6 eV (20%) higher.", "In 15 random cases on flat metals, two more layers with a finer k-mesh and more vacuum changed barriers by a mean of 0.01 eV (2% of their mean size) and at most 0.03 eV, and adsorption energies by a mean of 0.04 eV (1% or less of their mean size) and at most 0.14 eV. In 1 case the larger cell gave no barrier. In one more the two cells' lowest sites were unlike structures, 2.8 eV apart.", "In 11 random cases on flat metals, a wider cell changed barriers by a mean of 0.01 eV (3% of their mean size) and at most 0.07 eV, and adsorption energies by a mean of 0.04 eV (1% of their mean size) and at most 0.11 eV. In one more the two cells' lowest sites were unlike structures, 1.1 eV apart."], "meanings": "An adsorption energy is from the clean slab and the free atom, and is negative where the atom binds. A barrier for hopping is the highest saddle on the lowest route that was found from the adatom's lowest site to a copy of it, less that site's energy. A structure counts as rearranged, and not as a site, if an atom of the slab has left its place, or if the adatom lies over 2 Å below where it would touch the slab from above (by covalent radii).", "doubts": ["Some of these results are doubtful; see the notes after them."], "energies_eV": {"barrier for hopping, in the easiest direction": {"r²SCAN+rVV10": 0.414, "PBEsol": 0.448, "RPBE": 0.356}, "adsorption energy": {"r²SCAN+rVV10": -4.001, "PBEsol": -3.948, "RPBE": -3.176}}, "agreement_between_methods": ["The barrier for hopping spans 0.092 eV among these 3 methods, or 23% of their mean size.", "The adsorption energy spans 0.825 eV among these 3 methods, or 22% of their mean size.", "They agree on the sign of each energy that more than one of them gives."], "rates_per_second": {"about": "At 25, 100, 250 and 400 °C, for crossing one copy of that saddle from the site that its barrier counts from, by transition-state theory with no tunnelling or recrossing. Every method takes r²SCAN+rVV10's prefactors, which treat the adatom alone, on a held slab, as a quantum harmonic oscillator. The prefactors haven't been checked against measurements, and an error of 0.1 eV in a barrier changes a rate 49-fold at 25 °C and 5.6-fold at 400 °C.", "hopping, in the easiest direction": {"prefactor": "1.5e12, 1.5e12, 1.5e12, 1.5e12 (from vibrations of 1.5, 3.6 and 5.3 THz at the site, and 3.4 and 5.5 THz across the saddle)", "r²SCAN+rVV10": "1.5e5, 3.9e6, 1.5e8, 1.2e9", "PBEsol": "4.0e4, 1.3e6, 7.3e7, 6.6e8", "RPBE": "1.4e6, 2.3e7, 5.6e8, 3.2e9", "fastest_over_slowest": "36, 17, 7.7, 4.9"}}, "routes_in_r²SCAN+rVV10": {"barrier for hopping, in the easiest direction": "Routes of this height span the whole plane. On the corrected potential one of them has 2 moves, of 3.1 and 2.6 Å, and advances by (1.9, -5.4) Å."}, "sites_and_saddles_in_r²SCAN+rVV10": {"lowest site": {"place": "a long bridge (the lattice's own site)", "nearest_neighbours_A": "1 Mo at 2.52, 1 Ta at 2.56, 1 Ta at 2.89, 1 Ta at 2.90", "height_over_the_clean_slab's_outermost_atom_A": 1.83, "most_displaced_atom_of_the_slab": "Mo, by 0.09 Å", "adatom's_Bader_charge_e": -0.4, "adatom's_Hirshfeld_moment_muB": 0.0, "change_in_the_work_function_eV": -0.18, "atoms_around_the_adatom_A": "Cu 0.00 0.00 0.00; Mo 0.95 1.35 -1.90; Ta -1.04 -1.47 -1.82; Ta 1.80 -1.37 -1.80; Ta -1.90 1.24 -1.80; Ta -0.03 -0.04 -4.02"}, "saddle of the hop": {"energy_over_the_lowest_site_eV": 0.414, "place": "a short bridge", "nearest_neighbours_A": "1 Ta at 2.50, 1 Ta at 2.52", "height_over_the_clean_slab's_outermost_atom_A": 1.99, "most_displaced_atom_of_the_slab": "Ta, by 0.09 Å", "adatom's_Bader_charge_e": -0.4, "adatom's_Hirshfeld_moment_muB": 0.0, "change_in_the_work_function_eV": -0.23, "adatom's_rough_share_of_the_motion_along_the_path": 0.97, "atoms_around_the_adatom_A": "Cu 0.00 0.00 0.00; Ta -1.47 -0.05 -2.03; Ta 1.49 -0.05 -2.03; Ta -0.46 -2.69 -1.92; Mo 0.46 2.64 -2.01; Ta -2.38 2.65 -1.98"}, "other site 1": {"energy_over_the_lowest_site_eV": 0.05, "place": "0.3 Å from a long bridge (the lattice's own site)", "nearest_neighbours_A": "2 Ta at 2.55, 1 Mo at 2.79", "height_over_the_clean_slab's_outermost_atom_A": 1.84, "most_displaced_atom_of_the_slab": "Ta, by 0.08 Å", "adatom's_Bader_charge_e": -0.42, "adatom's_Hirshfeld_moment_muB": 0.0, "change_in_the_work_function_eV": -0.19, "atoms_around_the_adatom_A": "Cu 0.00 0.00 0.00; Ta -0.75 -1.58 -1.86; Ta 1.24 1.23 -1.86; Mo -1.68 1.19 -1.89; Ta 2.09 -1.48 -1.78; Ta 0.25 -0.18 -4.07"}}, "clean_surface": {"work_function_eV": {"r²SCAN+rVV10": 4.85, "PBEsol": 4.75, "RPBE": 4.52}, "top_layer's_d_band_centre_from_the_Fermi_level_eV": {"r²SCAN+rVV10": {"Mo": 0.37, "Ta": 1.15}}}, "free_atom": {"moment_muB": {"r²SCAN+rVV10": 1.0, "PBEsol": 1.0, "RPBE": 1.0}}, "notes_on_the_results": {"doubts": ["For the lowest site, the program warned in r²SCAN+rVV10 that it couldn't rule out a lower magnetic state.", "For the clean slab, the program warned in r²SCAN+rVV10 that it couldn't confirm the electronic state as the lowest."]}, "run_times": ["r²SCAN+rVV10 relaxation of a bulk metal in the DFT code (1 atoms): 12 s on 8 vCPUs (AMD EPYC).", "r²SCAN+rVV10 relaxation of a clean slab (64 atoms): 2,169 s on 16 vCPUs (AMD EPYC).", "search for sites and paths on the learned potential PET-MAD-S v1.6.0 (65 atoms): 200 s on 8 vCPUs (Intel Xeon).", "r²SCAN+rVV10 single points that steer the search in the DFT code, 4 runs (65 atoms): 114 to 735 s each on 16 vCPUs (AMD EPYC, AMD EPYC 9755, Intel Xeon).", "search for sites and paths on the learned potential PET-OMAD-S v1.0.0, corrected to the DFT points so far, 4 runs (65 atoms): 93 to 198 s each on 8 vCPUs (AMD EPYC, Intel Xeon).", "r²SCAN+rVV10 points that settle a minimum, and its search for lower states, in the DFT code, 2 runs (65 atoms): 3,365 to 4,843 s each on 16 vCPUs (AMD EPYC, Intel Xeon).", "r²SCAN+rVV10 points that settle a saddle, and its search for lower states, in the DFT code, 2 runs (65 atoms): 2,867 to 3,897 s each on 16 vCPUs (AMD EPYC).", "r²SCAN+rVV10 single point of a clean slab, with the search for lower states, in the DFT code (64 atoms): 215 s on one H100.", "r²SCAN+rVV10 states of a free atom in the DFT code (1 atoms): 31 s on 8 vCPUs (AMD EPYC).", "r²SCAN+rVV10 single points for the adatom's vibrations in the DFT code, 2 runs (65 atoms): 618 to 805 s each on 16 vCPUs (AMD EPYC 9755, Intel Xeon 6975P-C).", "PBEsol relaxation of a bulk metal in the DFT code (1 atoms): 8 s on 8 vCPUs (AMD EPYC).", "PBEsol relaxation of a clean slab, 2 runs (64 atoms): 58 to 464 s each on 16 vCPUs (AMD EPYC).", "PBEsol single point of a clean slab, with the search for lower states, in the DFT code (64 atoms): 842 s on 16 vCPUs (Intel Xeon).", "PBEsol states of a free atom in the DFT code (1 atoms): 11 s on 8 vCPUs (AMD EPYC).", "PBEsol points that settle a minimum, and its search for lower states, in the DFT code, 2 runs (65 atoms): 470 to 472 s each on 16 vCPUs (AMD EPYC).", "PBEsol points that settle a saddle, and its search for lower states, in the DFT code, 2 runs (65 atoms): 712 to 835 s each on 16 vCPUs (Intel Xeon, Intel Xeon 6975P-C).", "RPBE relaxation of a bulk metal in the DFT code (1 atoms): 9 s on 8 vCPUs (AMD EPYC).", "RPBE relaxation of a clean slab, 2 runs (64 atoms): 80 to 1,286 s each on 16 vCPUs (Intel Xeon).", "RPBE single point of a clean slab, with the search for lower states, in the DFT code (64 atoms): 1,088 s on 16 vCPUs (Intel Xeon).", "RPBE states of a free atom in the DFT code (1 atoms): 11 s on 8 vCPUs (AMD EPYC).", "RPBE points that settle a minimum, and its search for lower states, in the DFT code, 2 runs (65 atoms): 896 to 1,005 s each on 16 vCPUs (AMD EPYC, Intel Xeon).", "RPBE points that settle a saddle, and its search for lower states, in the DFT code, 2 runs (65 atoms): 586 to 1,791 s each on 16 vCPUs (AMD EPYC, Intel Xeon)."]}